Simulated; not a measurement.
{"material": "amorphous Ge₇Se₆₈S₂₅", "nominal_atomic_percent": {"Ge": 7.0, "S": 25.0, "Se": 68.0}, "how_its_cells_were_made": "A learned potential (a NEP) cooled 6 melts of about 100 atoms (starting temperature 1200 K) at 0.7 K/ps, under 0.3 GPa, and another, PET-MAD, annealed them. VASP, in r²SCAN+rVV10 without spin, then relaxed each glass's atoms and volume at 0 K. The melts were cooled under a load, which was chosen to bring six trial glasses near their measured densities. So fast a quench leaves more disorder than a real glass has, and the composition may really crystallise or unmix.", "cell": "Number 6 of 6. One cell's values scatter about the glass's.", "atoms_in_the_cell": {"Ge": 7, "S": 25, "Se": 68}, "structure": {"method": "A learned potential's quench, last relaxed in r²SCAN+rVV10 by our DFT code.", "cubic_cell_side_angstrom": 14.434, "positions_angstrom": {"Ge": [[10.42, 12.08, 13.86], [2.93, 1.42, 12.22], [8.8, 12.46, 10.86], [9.63, 9.85, 8.93], [8.57, 7.09, 10.5], [11.52, 8.59, 0.78], [14.27, 8.61, 13.15]], "S": [[2.09, 1.34, 3.27], [8.59, 6.26, 4.82], [5.15, 2.51, 1.1], [4.96, 0.49, 11.86], [4.02, 0.19, 7.69], [12.86, 2.28, 6.97], [1.55, 2.82, 0.63], [0.58, 11.72, 12.15], [9.89, 8.82, 10.91], [10.99, 3.24, 7.2], [2.04, 7.03, 0.89], [1.69, 0.63, 10.47], [13.53, 9.51, 0.61], [3.29, 10.17, 8.98], [4.97, 12.48, 0.63], [4.32, 1.92, 8.66], [10.81, 11.79, 11.68], [7.34, 12.49, 12.53], [14.41, 11.44, 3.44], [9.43, 8.28, 7.37], [8.72, 10.4, 5.0], [12.57, 3.04, 1.78], [14.14, 10.03, 11.39], [4.24, 6.3, 6.09], [3.84, 8.96, 3.14]], "Se": [[8.54, 13.56, 14.04], [1.76, 5.85, 10.29], [5.12, 13.73, 2.44], [6.21, 4.39, 1.36], [11.34, 11.36, 8.25], [2.77, 11.42, 12.27], [11.31, 5.37, 7.39], [10.96, 7.67, 2.92], [3.4, 3.76, 12.42], [10.32, 1.92, 13.29], [8.05, 0.8, 8.49], [12.41, 3.08, 12.83], [6.52, 6.86, 11.74], [8.69, 13.95, 5.5], [8.19, 4.14, 4.77], [12.39, 13.2, 0.05], [9.74, 14.38, 9.91], [1.75, 8.27, 2.65], [9.54, 3.22, 0.58], [6.49, 10.83, 1.0], [1.68, 0.78, 14.17], [4.03, 11.32, 5.92], [3.81, 11.94, 10.24], [12.14, 0.25, 7.36], [1.85, 4.98, 3.62], [6.5, 3.59, 10.53], [12.83, 2.31, 10.69], [5.39, 9.06, 14.42], [2.25, 14.11, 4.7], [4.91, 2.56, 5.14], [0.21, 13.04, 5.05], [12.34, 10.98, 3.85], [11.09, 6.95, 13.56], [13.28, 1.12, 2.57], [7.82, 4.63, 14.08], [1.24, 4.13, 13.33], [2.1, 11.05, 7.36], [9.91, 5.16, 10.89], [6.82, 9.26, 4.87], [2.16, 8.32, 13.51], [12.38, 9.16, 5.4], [6.62, 1.01, 1.98], [7.69, 11.21, 9.17], [1.19, 2.96, 4.57], [8.44, 2.97, 9.35], [6.34, 2.16, 12.4], [2.75, 7.89, 6.27], [5.81, 9.08, 12.07], [8.54, 12.32, 3.84], [11.84, 5.79, 9.68], [14.04, 0.28, 11.05], [13.24, 6.52, 12.69], [11.13, 13.95, 5.38], [5.34, 0.37, 5.81], [9.74, 10.18, 0.73], [13.08, 9.99, 7.47], [0.77, 6.7, 6.82], [11.59, 13.97, 2.18], [2.87, 3.43, 7.76], [1.17, 3.8, 9.32], [7.67, 7.29, 8.3], [6.57, 3.66, 6.42], [7.33, 7.51, 3.39], [4.12, 5.54, 3.99], [0.34, 7.29, 9.02], [3.49, 11.08, 3.67], [11.6, 4.04, 3.54], [12.61, 6.13, 3.61]]}}, "density": {"method": "The volume that VASP's r²SCAN+rVV10 gave after the learned potential's quench.", "known_error": "It was about 4% under the measured density in 32 chalcogenide glasses and films.", "g_per_cm3": 3.69}, "thermal_conductivity": {"method": "Calculated by the harmonic theory of Allen and Feldman, in r²SCAN+rVV10 without spin, by our plane-wave PAW DFT code. That relaxed the cell's atoms again at its volume, to 0.003 eV/Å, and found its force constants by perturbation theory, at 300 eV and Γ. They were interpolated to 4×4×4 wavevectors, with the long-ranged forces of the Born charges. A mode's diffusivity sums its couplings to the others by the heat flux, and we gave that sum's delta function a Gaussian's standard deviation of 0.41 meV, which is four spacings of the lower half of the modes. The modes have Bose–Einstein statistics, and the structure is frozen at every temperature. Anharmonicity, the long free paths of sound waves, any electrons' heat and a film's interfaces are left out.", "known_error": "It usually reads low, and it failed its check on changes. For about 35 chalcogenide glasses and films at room temperature, it gave a median of about 0.75 of the measured value, and 0.6 to 1.15 for eight in ten. Most bulk selenides read about 0.7, as did Ge₂Sb₂Te₅, the best-measured film, while one laboratory's films and two Te-rich glasses mostly read high. It followed the changes among bulk Ge–Ga–Se glasses, but among like tellurides it did worse than assuming none. Other temperatures are unchecked, and many such glasses soften or crystallise below 600 K.", "at_300_k_w_per_m_k": 0.129, "along_x_y_and_z_at_300_k_w_per_m_k": [0.106, 0.149, 0.13], "by_temperature_w_per_m_k": {"100 K": 0.12, "150 K": 0.125, "200 K": 0.127, "250 K": 0.128, "300 K": 0.129, "400 K": 0.129, "500 K": 0.13, "600 K": 0.13}}, "dielectric_response": {"method": "Perturbation theory in r²SCAN+rVV10 by our DFT code, on one shifted k-point, with the ions' part from the harmonic modes at Γ. One soft mode can dominate that part in a cell.", "known_error": "These weren't checked against measurements, and defect levels in a quenched cell's gap can inflate them. In 99 chalcogenide cells the electronic constant was a median 6% above that of a method in VASP, and the static one 9%.", "electronic_dielectric_constant": 6.36, "static_dielectric_constant": 7.37, "mean_born_charges_e": {"Ge": 2.37, "S": -0.5, "Se": -0.06}}, "run_times": ["r²SCAN+rVV10 relaxation, perturbation theory with a field and Allen–Feldman sums in our DFT code (100 atoms): 1,051 s on 16 vCPUs (AMD EPYC)."]}